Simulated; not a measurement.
{"material": "amorphous InGaZnO₄", "defect": "P in place of O", "method": "These results are calculated by density functional theory, in the hybrid HSE06 unless a key names another functional. The film is modelled by 6 periodic cells, with no surface, which were chosen from 8 for a low energy and a wide gap. First the learned potential PET-MAD-S 1.6 quenched them from the melt at about 60 K/ps, with springs to keep hot anions from pairing. r²SCAN then aged each by keeping whichever of over 100 local disturbances lowered it, and r²SCAN+rVV10 relaxed it to zero stress. Plain r²SCAN then relaxed its atoms once more. Each site is a random O atom of a cell. The film only relaxes about the defect, and isn't melted or annealed with it, so an impurity that was there during growth may be bonded otherwise. Our plane-wave PAW DFT code relaxed each charge at fixed volume and spin, first in r²SCAN (500 eV) from distorted starts and from the neighbouring charges' structures, and then in HSE06 (450 eV) from the best of those, at the k-point (¼, ¼, ¼), with Γ too for the band edges. Spin–orbit coupling and zero-point motion are left out. Charged cells have Kumagai and Oba's correction, and vertical levels that of Gake et al., both in our own code, with the film's dielectric constants from perturbation theory in r²SCAN, at Γ in one to three of its cells.", "known_error": "In our tests, mostly on vacancies, H and main-group guests in oxides and nitrides, a site's thermodynamic level in HSE06 moved by 0.05 eV in VASP at the same structures (root mean square), by 0.2 in a cell four times as large, and by 0.2 with 60% more starts, which moved a mean of six sites by 0.1. Most hardly moved, and a few by 1 eV or more. Those starts moved HSE06's vertical levels by 0.4 eV, and formation energies in both HSE06 and r²SCAN by 0.2, apart from two sites in Si₃N₄. Where we compared them, HSE06's gaps of such cells lay from about 1.5 eV under measured ones (SiO₂ and AlN) to about 1 over (Nb₂O₅), so whether a level near an edge is in a real film's gap isn't settled.", "check_against_measurements": "In HSE06, eleven vertical levels in amorphous oxides were 0.9 eV from measured absorption, photoemission and detrapping energies (root mean square), which misses our bar of 0.6, though an absorption also has the attraction that these leave out. The error in a change was 1.2 eV, against 2.1 for predicting none. HSE06's thermodynamic levels in two silicate glasses failed against redox potentials in melts: under 80% of pairs were in order, and changes were worse than predicting none. A melt compensates each charge and these cells don't, and the errors follow the defect's charge, by about 1 eV for each unit.", "definitions": "A level is the Fermi level at which two relaxed charges are equal in energy, whatever barrier lies between them. A vertical level keeps the atoms of its first charge, and has no attraction between electron and hole. Each method's edges are its own highest filled and lowest empty levels of the same cell with nothing added. They can be tail states, and they and the film's own traps can lie on the miscoordinated atoms that a fast quench leaves. U is the level at which a charge gains an electron less that at which it loses one. It is given only at sites where every carrier is on or beside the defect, so its mean needn't be the difference of the mean levels. A carrier counts as spread if under about half of it lies in a sphere of 15 atoms' volume. So small a cell can't hold a shallow, hydrogen-like state. A state with no unpaired electron is spin-restricted. Each method has its own state of each charge, which is the lowest that it found, except that one with a spread carrier has to be 0.7 eV lower to count, and one with a carrier trapped elsewhere 0.5 eV. Charges that weren't tried can be lower, as the film itself can trap further carriers. A bond is any contact within 0.45 Å of the covalent radii's sum that no third atom bridges at over 80°. Formation energies have the Fermi level at the method's own valence edge, and exchange atoms with black P and O₂ molecules. They leave out what the glass itself gained, where undoing the defect shows a gain. An atom's spin or share is that in its Voronoi cell.", "charges_tried": ["+1", "0", "−1"], "site": "2 of 6", "place_angstrom": [10.55, 3.63, 1.44], "bonds_of_the_O_that_was_there_in_r2scan": "Ga at 1.90, In at 2.13, In at 2.25, In at 2.46 Å", "the_host_cells_atoms_by_number_of_bonds_in_r2scan": {"Ga": {"4": 6, "5": 8, "6": 1}, "In": {"5": 10, "6": 5}, "O": {"3": 24, "4": 36}, "Zn": {"4": 9, "5": 6}}, "structure_before_relaxing_made_from_the_r2scan_host": {"lattice_angstrom": [[10.762, 0.066, 0.097], [0.063, 10.805, 0.177], [0.095, 0.18, 10.939]], "positions_angstrom": {"Ga1": [2.59, 1.94, 9.95], "Ga2": [9.46, 5.18, 1.3], "Ga3": [8.39, 5.13, 3.94], "Ga4": [1.26, 4.55, 8.1], "Ga5": [6.29, 9.72, 11.12], "Ga6": [4.01, 0.73, 1.12], "Ga7": [6.74, 2.55, 2.58], "Ga8": [10.68, 6.8, 5.81], "Ga9": [8.2, 8.57, 4.91], "Ga10": [0.87, 7.82, 10.65], "Ga11": [3.27, 10.95, 4.59], "Ga12": [10.82, 9.31, 8.26], "Ga13": [5.03, 8.96, 6.16], "Ga14": [10.84, 10.17, 5.41], "Ga15": [7.65, 3.0, 7.92], "In16": [9.28, 6.02, 9.02], "In17": [0.11, 2.49, 3.29], "In18": [4.53, 4.32, 8.61], "In19": [1.58, 4.73, 0.12], "In20": [3.79, 6.86, 1.08], "In21": [5.02, 1.25, 7.4], "In22": [2.47, 7.81, 7.76], "In23": [6.45, 4.66, 0.59], "In24": [7.12, 6.26, 6.6], "In25": [5.58, 7.35, 9.18], "In26": [9.94, 1.98, 0.24], "In27": [10.5, 1.49, 8.12], "In28": [7.66, 9.73, 8.04], "In29": [9.11, 10.71, 2.88], "In30": [1.54, -0.77, 1.87], "O31": [0.79, 1.58, 9.8], "O32": [6.65, 2.2, 6.33], "O33": [8.01, 4.81, 7.81], "O34": [10.56, 5.55, 7.14], "O35": [3.7, 5.92, 4.23], "O36": [1.93, 3.27, 3.97], "O37": [2.5, 5.78, 7.56], "O38": [8.74, 2.41, 9.47], "O39": [5.19, 3.3, 3.35], "O40": [0.21, 6.23, 1.0], "O41": [3.24, 0.99, 2.78], "O42": [0.17, 4.73, 9.59], "O43": [0.91, 6.65, 4.17], "O44": [9.47, 10.35, 9.03], "O45": [1.7, 10.01, 4.28], "O46": [2.45, 6.85, 10.43], "O47": [6.78, 5.02, 4.88], "O48": [5.78, 6.3, 1.88], "O49": [5.98, 2.78, 8.81], "O50": [3.52, 1.16, 5.84], "O51": [9.92, 0.97, 4.46], "O52": [4.34, 8.73, 8.19], "O53": [4.11, 3.74, 6.53], "O54": [4.89, 8.53, 10.82], "O55": [5.25, 6.01, 7.52], "O56": [10.02, 9.07, 4.0], "O57": [6.51, 7.97, 5.59], "O58": [0.98, 3.03, 7.03], "O59": [4.65, 9.75, 4.46], "O60": [8.87, 6.41, 2.65], "O61": [7.66, 8.47, 0.38], "O62": [3.41, 2.37, 0.53], "O63": [7.3, 1.08, 3.52], "O64": [8.87, 6.82, 5.34], "O65": [8.54, 0.46, 0.73], "O66": [9.07, 2.29, 6.86], "O67": [7.85, 4.05, 2.41], "O68": [2.81, 10.54, 0.41], "O69": [7.53, 7.61, 8.38], "O70": [5.66, 10.69, 1.51], "O71": [9.84, 4.11, 4.41], "O72": [6.04, 10.35, 6.89], "O73": [6.3, 2.59, 0.79], "O74": [10.92, 0.94, 1.97], "O75": [0.5, 8.24, 6.59], "O76": [1.64, 9.1, 9.21], "O77": [10.29, 7.79, 9.43], "O78": [2.63, 3.78, 9.35], "O79": [3.59, 0.92, 8.82], "O80": [8.37, 5.52, 10.86], "O81": [0.57, 10.71, 7.01], "O82": [2.87, 4.91, 1.76], "O83": [3.44, 7.96, 5.93], "O84": [5.09, 5.59, 10.27], "O85": [6.61, 10.75, 9.64], "O86": [8.71, 9.92, 6.14], "O87": [10.83, 8.96, 1.07], "O88": [7.55, 9.1, 3.23], "O89": [2.63, 8.15, 2.28], "Zn90": [9.31, 9.74, 10.92], "Zn91": [3.38, 3.04, 2.48], "Zn92": [2.5, 2.79, 5.85], "Zn93": [7.36, 7.53, 2.01], "Zn94": [2.01, 5.19, 3.55], "Zn95": [7.1, 1.61, 10.35], "Zn96": [2.75, 7.88, 4.16], "Zn97": [6.07, 10.35, 3.41], "Zn98": [5.56, 3.35, 5.28], "Zn99": [5.35, 5.39, 3.52], "Zn100": [10.04, 3.86, 6.28], "Zn101": [10.63, 7.55, 2.73], "Zn102": [8.13, 1.13, 5.47], "Zn103": [3.49, 9.87, 9.66], "Zn104": [3.84, 5.79, 6.11], "P105": [10.55, 3.63, 1.44]}}, "gap_in_hse06_ev": 2.61, "gap_in_r2scan_ev": 1.39, "levels": [{"charges": "+1/0", "above_valence_edge_in_hse06_ev": 3.06, "below_conduction_edge_in_hse06_ev": -0.45, "above_valence_edge_in_r2scan_ev": 1.98, "notes_on_hse06": ["Here it lies above the conduction edge, so charge 0 is at best metastable."]}, {"charges": "0/−1", "above_valence_edge_in_hse06_ev": 1.35, "below_conduction_edge_in_hse06_ev": 1.27, "above_valence_edge_in_r2scan_ev": 0.62}, {"charges": "+1/−1", "above_valence_edge_in_hse06_ev": 2.2, "below_conduction_edge_in_hse06_ev": 0.41, "above_valence_edge_in_r2scan_ev": 1.3}], "vertical_levels": [{"from_charge": "0", "to_charge": "−1", "above_valence_edge_in_hse06_ev": 2.18, "below_conduction_edge_in_hse06_ev": 0.44}, {"from_charge": "−1", "to_charge": "0", "above_valence_edge_in_hse06_ev": 0.64, "below_conduction_edge_in_hse06_ev": 1.98}], "u_by_charge_in_hse06_ev": {"0": -1.71}, "states_in_hse06": [{"charge": "+1", "unpaired_electrons": 0, "carriers": "on or beside the defect", "lowest_of_the_charges_tried_at_fermi_levels": "below 2.20 eV", "formation_energy_in_r2scan_ev": 3.3, "correction_included_in_hse06_ev": 0.23, "bonds_of_the_added_P": "O at 1.65, Ga at 2.27, In at 2.43, In at 2.52 Å", "new_bonds_between_anions": ["O42–P105 at 1.65 Å"], "unpaired_electrons_tried_in_either_method": [0, 2], "starts": {"HSE06": 2, "r²SCAN": 16}, "largest_force_ev_per_angstrom": 0.022, "relaxed_positions_of_atoms_that_moved_over_0.15_angstrom": {"Ga2": [9.45, 5.66, 1.09], "Ga3": [8.29, 4.85, 3.71], "Ga6": [4.21, 1.0, 1.02], "Ga7": [6.64, 2.4, 2.52], "Ga10": [0.96, 7.96, 10.71], "In16": [9.14, 6.19, 8.91], "In17": [0.15, 2.35, 3.61], "In18": [4.56, 4.24, 8.46], "In19": [2.5, 4.62, 0.05], "In20": [3.83, 7.08, 1.26], "In26": [9.94, 1.81, 0.2], "In30": [1.66, -0.53, 1.8], "O31": [0.77, 1.42, 9.68], "O33": [8.08, 4.79, 7.66], "O35": [3.74, 6.06, 4.28], "O40": [0.09, 6.77, 1.14], "O42": [-0.05, 4.67, 9.46], "O45": [1.7, 10.19, 4.26], "O46": [2.54, 6.9, 10.6], "O50": [3.6, 1.26, 5.75], "O60": [8.75, 6.32, 2.69], "O62": [3.25, 2.54, 0.48], "O64": [8.89, 6.93, 5.46], "O67": [7.76, 3.84, 2.22], "O68": [2.97, 10.78, 0.33], "O73": [6.01, 2.44, 0.77], "O74": [10.92, 1.15, 2.06], "O78": [2.63, 3.69, 9.14], "O80": [8.18, 5.77, 10.76], "O82": [3.15, 5.04, 1.95], "O84": [4.98, 5.4, 10.24], "O87": [11.03, 9.38, 0.87], "O89": [2.68, 8.38, 2.34], "Zn100": [9.88, 4.01, 6.31], "Zn101": [10.67, 7.65, 2.92], "P105": [10.81, 4.08, 0.19]}}, {"charge": "0", "unpaired_electrons": 1, "carriers": "on or beside the defect", "formation_energy_in_r2scan_ev": 5.28, "bonds_of_the_added_P": "Ga at 2.23, In at 2.40, In at 2.56, In at 2.63 Å", "atoms_with_most_spin": [{"atom": "P105", "spin": 0.52}, {"atom": "O42", "spin": 0.12, "from_the_added_atom_angstrom": 2.9, "bonds": "Ga at 1.86, In at 2.16, In at 2.19 Å"}], "unpaired_electrons_tried_in_either_method": [1], "starts": {"HSE06": 1, "r²SCAN": 11}, "largest_force_ev_per_angstrom": 0.024, "relaxed_positions_of_atoms_that_moved_over_0.15_angstrom": {"Ga2": [9.44, 5.54, 1.13], "In17": [0.18, 2.34, 3.49], "In19": [1.77, 4.84, 0.05], "In26": [9.85, 1.72, 0.13], "O40": [0.27, 6.42, 0.98], "O42": [0.22, 4.89, 9.61], "O65": [8.49, 0.3, 0.73], "O67": [7.68, 4.08, 2.4], "O80": [8.27, 5.73, 10.77]}}, {"charge": "−1", "unpaired_electrons": 0, "lowest_of_the_charges_tried_at_fermi_levels": "above 2.20 eV", "formation_energy_in_r2scan_ev": 5.9, "correction_included_in_hse06_ev": 0.05, "bonds_of_the_added_P": "Ga at 2.23, In at 2.38, In at 2.42, In at 2.50 Å", "unpaired_electrons_tried_in_either_method": [0], "starts": {"HSE06": 1, "r²SCAN": 7}, "largest_force_ev_per_angstrom": 0.016, "relaxed_positions_of_atoms_that_moved_over_0.15_angstrom": {"Ga2": [9.46, 5.44, 1.18], "In17": [0.1, 2.41, 3.52], "In26": [9.92, 1.76, 0.2], "O40": [0.23, 6.43, 0.98], "O42": [0.21, 4.95, 9.54], "O67": [7.63, 4.1, 2.42], "O71": [9.69, 4.07, 4.53], "O74": [10.9, 0.76, 2.07], "O80": [8.3, 5.69, 10.8], "Zn100": [9.88, 3.98, 6.4], "P105": [10.71, 3.61, 1.48]}}]}